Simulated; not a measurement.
{"formula": "Zr3O3N2", "space_group": "Cmc2_1", "property": "electric field gradients and quadrupole couplings", "method": {"name": "r²SCAN", "program": "dft", "known_error": "In our tests on 74 crystals, 83 quadrupole couplings of various elements lay typically 10% from the measured ones, and within 25% four times in five, though small ones can be far off."}, "notes": ["The gradients are for atoms at rest. Vzz is the tensor's principal value of largest size. A coupling is the size of eQVzz/h, for the isotope's tabulated quadrupole moment Q (Stone, IAEA, INDC(NDS)-0833, 2021). A site's number counts its element's sites in the structure's order.", "The remaining notes are on the crystal's structure and ground state.", "The gap in r²SCAN is typically 20 to 30% too narrow, by our tests."], "caution": "Some of these results are doubtful; see the notes after them.", "values": {"sites": {"Zr1": {"Vzz_1e21_V_per_m2": -10.1, "asymmetry": 0.67, "isotope": "91Zr", "quadrupole_coupling_size_MHz": 42.9, "highest_NQR_line_MHz": 12.0}, "Zr2": {"Vzz_1e21_V_per_m2": 7.54, "asymmetry": 0.91, "isotope": "91Zr", "quadrupole_coupling_size_MHz": 32.1, "highest_NQR_line_MHz": 8.62}, "Zr3": {"Vzz_1e21_V_per_m2": -13.1, "asymmetry": 0.19, "isotope": "91Zr", "quadrupole_coupling_size_MHz": 55.8, "highest_NQR_line_MHz": 16.6}, "O1": {"Vzz_1e21_V_per_m2": -1.44, "asymmetry": 0.99, "isotope": "17O", "quadrupole_coupling_size_MHz": 0.891, "highest_NQR_line_MHz": 0.236}, "O2": {"Vzz_1e21_V_per_m2": -0.65, "asymmetry": 0.2, "isotope": "17O", "quadrupole_coupling_size_MHz": 0.401, "highest_NQR_line_MHz": 0.119}, "O3": {"Vzz_1e21_V_per_m2": 0.47, "asymmetry": 0.8, "isotope": "17O", "quadrupole_coupling_size_MHz": 0.29, "highest_NQR_line_MHz": 0.079}, "N1": {"Vzz_1e21_V_per_m2": 2.67, "asymmetry": 0.49, "Vzz_axis": "along a", "isotope": "14N", "quadrupole_coupling_size_MHz": 1.32, "highest_NQR_line_MHz": 1.15}, "N2": {"Vzz_1e21_V_per_m2": 1.04, "asymmetry": 0.98, "isotope": "14N", "quadrupole_coupling_size_MHz": 0.512, "highest_NQR_line_MHz": 0.509}}}, "structure": {"cell": {"a": 3.966, "b": 10.741, "c": 10.794}, "sites": [["Zr", "4a", 0, 0.1352, 0], ["Zr", "4a", 0, 0.1372, 0.3839], ["Zr", "4a", 0, 0.1841, 0.69], ["O", "4a", 0, 0.0433, 0.822], ["O", "4a", 0, 0.245, 0.1793], ["O", "4a", 0, 0.308, 0.5203], ["N", "4a", 0, 0.048, 0.5524], ["N", "4a", 0, 0.2924, 0.8636]], "relaxed_in": "r²SCAN", "starting_structure": "a calculated one from the Materials Project"}, "ground_state": {"method": "r²SCAN", "program": "dft", "energy_above_hull_meV_per_atom": 67, "magnetic_order": "none"}, "notes_on_the_results": {"notes": ["By Löwdin's projections, N1's p orbital along the axis of Vzz holds 1.41 electrons, and the two across it 1.42 each on average; N2's p orbital along the axis of Vzz holds 1.44 electrons, and the two across it 1.45 each on average. These counts move charge from anions to cations, so they compare only between sites with like neighbours, and to about 0.03 electron. In our tests an imbalance of under 0.2 electron followed the gradient poorly.", "Where the asymmetry is near 1, Vzz's sign and axis say little.", "The remaining notes are on the crystal's structure and ground state.", "Another structure of this formula, one from the Materials Project in space group Cm, lies 64 meV per atom below the crystal."]}, "run_times": {"this_property": ["r²SCAN single point with electric field gradients (16 atoms, 180 k-points): 28 s on 4 vCPUs (AMD EPYC).", "r²SCAN single point (16 atoms, 180 k-points): 31 s on 4 vCPUs (AMD EPYC).", "Together these used 3.9 vCPU-minutes."]}}